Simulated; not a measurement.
{"formula": "FeAgZn2", "space_group": "R-3m", "property": "electric field gradients and quadrupole couplings", "method": {"name": "r²SCAN", "program": "dft", "known_error": "In our tests on 74 crystals, none a known magnet or with a U, 83 quadrupole couplings lay typically 10% from the measured ones, but small ones can be far off, and in four salts with nearly degenerate d orbitals Fe's Mössbauer splittings were mostly 1.6 to 3 times too large."}, "notes": ["The gradients are for atoms at rest. Vzz is the tensor's principal value of largest size. A coupling is the size of eQVzz/h, for the isotope's tabulated quadrupole moment Q (Stone, IAEA, INDC(NDS)-0833, 2021).", "The gradients are those of the magnetic state, whose order, uneven filling of the orbitals or slight distortion can give a site a gradient or an asymmetry that the structure's symmetry forbids. Where it makes a site's atoms differ, the largest is given. An NQR line leaves out the hyperfine field of that order, which would split it.", "The remaining notes are on the crystal's structure and ground state.", "r²SCAN puts the magnetic metals Cr, Fe and Co too low in energy beside many of their compounds, so one that has been made can seem unstable, most of all where that element is among its competing phases.", "r²SCAN can give a metal moments that are too large, or that the real one lacks, and can choose the wrong order."], "caution": "Some of these results are doubtful; see the notes after them.", "values": {"sites": {"Fe": {"Vzz_1e21_V_per_m2": 1.39, "asymmetry": 0.0}, "Ag": {"Vzz_1e21_V_per_m2": 5.09, "asymmetry": 0.0}, "Zn": {"Vzz_1e21_V_per_m2": -2.97, "asymmetry": 0.0, "Vzz_axis": "along c", "isotope": "67Zn", "quadrupole_coupling_size_MHz": 8.77, "highest_NQR_line_MHz": 2.63}}}, "structure": {"cell": {"a": 2.744, "c": 26.344}, "sites": [["Fe", "3a", 0, 0, 0], ["Ag", "3b", 0, 0, 0.5], ["Zn", "6c", 0, 0, 0.2548]], "relaxed_in": "r²SCAN", "starting_structure": "a calculated one from the Alexandria database"}, "ground_state": {"method": "r²SCAN", "program": "dft", "energy_above_hull_meV_per_atom": 88, "magnetic_order": "antiferromagnetic"}, "notes_on_the_results": {"notes": ["At Fe and Ag, a coarser mesh of k-points may change the gradient by up to a quarter, or by 0.04 × 10²¹ V/m² where it is small."]}, "run_times": {"this_property": ["r²SCAN single point with electric field gradients, 2 runs (8 atoms, spin-polarised): 55 s (1,728 k-points) and 78 s (4,096 k-points) on 16 vCPUs (Intel Xeon)."]}}